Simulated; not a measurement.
{"film": "amorphous In–Al–Zn oxide (In:Al:Zn = 3:1:2)", "defect": "one H in an oxygen vacancy", "method": "Plane-wave PAW DFT in our DFT code, at the one k-point (¼, ¼, ¼) and at the film's own fixed lattice. r²SCAN found the structures, with the middle of a smooth cutoff at 330 eV in the searches and then at 540 eV. HSE06, DD-PBE0 and HISS are single points at those structures, at 510 eV. DD-PBE0 has 1/ε∞ = 0.274 of exact exchange, by the film's calculated ε∞, and HISS is a double range-separated hybrid. An even number of electrons was relaxed without spin, and then tested for a lower magnetic state in r²SCAN, but in the hybrids only at saddles with a narrow gap. \"HSE06, relaxed\" is no single point, but has each structure converged again in HSE06. At each charge DFT relaxed starting structures about the site, and for a full shell that stayed there a learned potential proposed more. The lowest form at the site was taken, which needn't be the lowest in the cell. Where hops were searched, it then settled, step by step, into any lower minimum that it reaches with its electrons kept, either over less than 0.2 eV or, if that minimum is no hop away, by a way no higher than its lowest hop. Values are for the settled form unless they say otherwise. Only forms with the H on metal were searched, and a hydroxyl beside trapped electrons may lie lower, as one did by 1.1 eV in r²SCAN in a cell of amorphous SnO₂. Further electrons count as the defect's if a metal within 4.2 Å of the H has a good share of them, so their trap may be a new bond beside it. Some starts at −1 moved metals, an O or the H by 1 to 3 Å to make room for one, and how fast such a form arises is unknown. The learned potential followed up only the first round of those starts, and only where that gave a new or lower form. A formation energy has the Fermi level at the conduction edge, counts O from ½O₂ and H from ½H₂ at rest, and has Kumagai and Oba's correction for a charge's images. A level (q/q′) is the Fermi level at which those charges tie. Levels are counted from the same method's conduction edge in the perfect cell, with its atoms at rest, so a negative one is in the gap and a positive one in the band. A hop moves an O or H by over 1.5 Å to another site, or changes what an H is bonded to. It keeps any trapped electrons at every minimum and saddle on its way, and in r²SCAN has a barrier back of at least 0.15 eV. Its barrier is r²SCAN's highest saddle over the start, with no zero-point energy or correction for images. Where it has several, those within 0.1 eV of that one were tested too, and some lower ones, as where its prefactor is large. Its rate adds the waiting time over any of them that lengthens the wait by a quarter or more in some method. An untested one may still be the slowest. A rate is along that one way, and counts no time in any minimum but the start. A hop's end may fall further. A single hop may be undone, so these aren't the activation energies of diffusion. Rates are from harmonic transition-state theory with quantum modes and no thermal expansion, times Skodje and Truhlar's tunnelling factor for a parabolic barrier. A prefactor is one saddle's rate divided by exp(−barrier/kT), so it includes the zero-point energy, which the barrier leaves out. Every method's rate has r²SCAN's prefactor, in which any other mode within 15 cm⁻¹ of zero counts as 15. A site that has no such form, as one that traps nothing, has no value. A hop is a site's lowest of its sort in r²SCAN, even where the defect would sooner ionise. A site has no value where none of that sort was converged, and may have none where its search suggests a lower one, so those that have one needn't be typical. Nor has it one in a method in which the hop is shallow, with a filled level at its start or a counted saddle over the conduction edge or within 0.3 eV of it. Two sites of a cell that give the same values, as where they lead to one form, count once. Each quantity is over the sites that have it in all the methods shown, and a method that lacks over a fifth of its sites isn't shown. Sites are grouped by the metals about the vacant site, the hydroxyl's O or the hydride, and for a level about the O that was taken out.", "film's_making": "The film is modelled by 6 cubic and periodic cells of 154 atoms, with no surface and no hydrogen of their own. They're fully oxidised (In at +3, Al at +3, Zn at +2), so no cation dopes them, and they have no carriers. A learned potential cooled each from a melt, at 30 K/ps from 1,900 to 700 K, at no pressure. Its cations began mixed at random, and cells so small can't show whether they would separate. r²SCAN relaxed the cells to zero pressure, though a cube keeps a shear stress, mostly of 1 to 2 GPa, and aged them: it put a vacancy (neutral, and +2) or a proton at each O, or a hydride beside each metal atom, relaxed, undid that and relaxed again, and kept forms that were over 0.04 eV lower with no O–O or metal–metal bond. A wider search can still find lower ones. A sputtered or ALD film isn't made so, and its structure may differ.", "known_errors": {"levels": "A random sample of defects was repeated, across some tens of amorphous oxides of In or Sn with various other cations. At the same structures, 34 r²SCAN levels differed in VASP by 0.03 eV, and 70 formation energies by 0.05 (root mean squares; 2 and 4% of the gap). From each method's conduction edge, 136 levels lay on average 0.53 eV higher in r²SCAN than in the RPA with G₀W₀'s edge, and 0.38 higher in HSE06 (20 and 14% of G₀W₀'s gap). DD-PBE0's and HISS's differed from the RPA's by 2 and 4% of it (root mean squares), though their gaps are 19 and 23% wider. None of those was a one-electron level, or that of a hydroxyl's own search. The following tests are of the same methods in amorphous In–Ga–Zn oxides, and not in this film. At 34 sites r²SCAN's search was repeated with twice the effort and another seed. Of their 60 forms, 49 kept their energy within 0.05 eV. Seven came out lower, by up to 0.4 eV (about 30% of r²SCAN's gap), and four higher, by up to 0.75. Forms in five compositions were relaxed again in cells eight times as large, in r²SCAN at the lower cutoff and with no new search. Some bare vacancies then gave their electrons to the band, and fell by 0.4 to 1.5 eV (30% of r²SCAN's gap or more), so the small cell can hold forms that a film wouldn't. They were all three neutral ones whose filled level lay within 0.3 eV of the conduction edge, three of 13 from there to 0.7, and seven of nine at +1 within 0.6, but none of 13 deeper forms. With electrons kept at the defect, 39 levels moved by 0.05 eV (root mean square; 4% of that gap), and 81 formation energies by 0.06, but 20 others, in which more than five atoms move over 0.5 Å, by 0.18 (15%). Those tests were made before starts that rearrange the film were added at −1. With about twice the starts, that form's energy then stayed within 0.05 eV at 11 of 16 sites, fell at two, by up to 0.7 eV (about half of r²SCAN's gap), and rose at three, by up to 0.5. In cells eight times as large, 20 forms with two electrons trapped beside one H were relaxed again too. Five of the nine whose filled level lay over r²SCAN's conduction edge or within 0.3 eV of it gave them to the band, but none of 11 deeper ones. With their electrons kept, their levels moved by 0.05 eV (root mean square; 3% of r²SCAN's gap).", "hops": "A random sample of defects was repeated, across some tens of amorphous oxides of In or Sn with various other cations. At the same structures, 55 r²SCAN barriers differed in VASP by 0.04 eV (root mean square; 5% of their mean). Against the RPA at the same structures, 227 barriers differed by 14% of their mean in r²SCAN, 8% in HSE06, 7% in DD-PBE0 and 18% in HISS (root mean squares). On average r²SCAN's were 7% lower, and HISS's 7% higher. The following tests are of the same methods in amorphous In–Ga–Zn oxides, and not in this film. At 34 sites r²SCAN's search was repeated with twice the effort and another seed. Of their 50 lowest barriers, 37 stayed within 0.05 eV. The rest moved by a median of 24%, and three several-fold, mostly as the defect began in another form. At the full cutoff and with opposite finite differences, 12 hops' r²SCAN prefactors moved by 0.08 of a decade (root mean square; 20%), but the harmonic approximation itself wasn't tested. Converged again in cells eight times as large, in r²SCAN at the lower cutoff, 61 barriers moved by 0.10 eV (root mean square; 12% of their mean), and most where the defect rearranges the film widely. Nine more had saddles whose filled level lay over r²SCAN's conduction edge or within 0.3 eV of it, and at least four of those ionised. Even with their electrons kept at the defect, the nine fell by 25% on average (17% in HSE06 at those structures), and two by over 75%."}, "lab_check": {"levels": "Nothing that this method gives for defects in this film has been checked against measurements. Against six measured amorphous oxides with Sn or Mg, HSE06's gaps were on average 31% too narrow, and HISS's and DD-PBE0's 12 and 15% off (root mean squares). What follows is of the same method in oxides of In, Ga and Zn alone. We found no measured thermodynamic level or formation energy of this defect in an amorphous film, so those and their trends with composition are unchecked. In crystalline ZnO, r²SCAN makes H on an O site a shallow donor, as is observed. Five of hydrogen's harmonic wavenumbers in crystalline ZnO and In₂O₃ were 5.3% from measured ones in r²SCAN (root mean square, with the stretches' anharmonicity taken out), which just misses our bar of 5%. This defect's two were 8% low and 5% high. HSE06's gap of amorphous InGaZnO₄ is 21% under measured ones, and DD-PBE0's and HISS's are 8 to 9% over.", "hops": "Nothing that this method gives for defects in this film has been checked against measurements. Against six measured amorphous oxides with Sn or Mg, HSE06's gaps were on average 31% too narrow, and HISS's and DD-PBE0's 12 and 15% off (root mean squares). What follows is of the same method in oxides of In, Ga and Zn alone. We found no measured barrier or rate that is known to be this defect's, so these values are unchecked. Models of films' anneals and transistors' drift that were built on like calculations have missed their tests against measurements."}, "density_g/cm³": 5.88, "sites": "12 in 6 cells, each chosen at random, apart from its cell's others", "of_which_are_in_a_lower_form_of_their_cell,_to_which_the_defect_led,_and_needn't_be_typical": 1, "mean_gap_eV": {"r²SCAN": 1.35, "HSE06": 2.43, "DD-PBE0": 3.36, "HISS": 3.34, "HSE06, relaxed": 2.49}, "sites_that_trap_no_further_electrons_in_r²SCAN,_which_alone_searched_them": 0, "other_sites_by_their_stable_charge_at_the_conduction_edge,_before_any_hop": {"r²SCAN": {"+1": 12}, "HSE06": {"+1": 12}, "DD-PBE0": {"+1": 12}, "HISS": {"+1": 12}, "HSE06, relaxed": {"+1": 11}}, "sites_whose_lowest_way_out_found_in_r²SCAN_is_to_ionise,_by_charge": {"+1": 1}, "the level (+1/−1) from the conduction edge, in eV": {"sites": 11, "mean": {"r²SCAN": 0.78, "HSE06": 0.6, "DD-PBE0": 0.22, "HISS": 0.3, "HSE06, relaxed": 0.56}, "standard_deviation": {"r²SCAN": 0.16, "HSE06": 0.15, "DD-PBE0": 0.15, "HISS": 0.16, "HSE06, relaxed": 0.14}, "least": {"r²SCAN": 0.54, "HSE06": 0.38, "DD-PBE0": 0.0, "HISS": 0.07, "HSE06, relaxed": 0.35}, "most": {"r²SCAN": 1.02, "HSE06": 0.84, "DD-PBE0": 0.46, "HISS": 0.57, "HSE06, relaxed": 0.8}, "note": "At 6 of those 11 sites it rests on a form that is shallow in r²SCAN, with a filled level over the conduction edge or within 0.3 eV of it, and half or more of such forms ionised in a larger cell of an In–Ga–Zn oxide."}, "the level (+1/−1) from the conduction edge once each charge has made the most downhill of its lowest few hops, if any, in eV": {"sites": 12, "mean": {"r²SCAN": 0.96, "HSE06": 0.81, "DD-PBE0": 0.43, "HISS": 0.5, "HSE06, relaxed": 0.77}, "standard_deviation": {"r²SCAN": 0.23, "HSE06": 0.24, "DD-PBE0": 0.24, "HISS": 0.22, "HSE06, relaxed": 0.24}, "least": {"r²SCAN": 0.6, "HSE06": 0.44, "DD-PBE0": 0.05, "HISS": 0.15, "HSE06, relaxed": 0.4}, "most": {"r²SCAN": 1.36, "HSE06": 1.2, "DD-PBE0": 0.81, "HISS": 0.87, "HSE06, relaxed": 1.17}, "note": "At 6 of those 12 sites it rests on a form that is shallow in r²SCAN, with a filled level over the conduction edge or within 0.3 eV of it, and half or more of such forms ionised in a larger cell of an In–Ga–Zn oxide."}, "the formation energy at charge +1, in eV": {"sites": 11, "mean": {"r²SCAN": 3.2, "HSE06": 3.19, "DD-PBE0": 3.6, "HISS": 3.8, "HSE06, relaxed": 3.22}, "standard_deviation": {"r²SCAN": 0.54, "HSE06": 0.59, "DD-PBE0": 0.61, "HISS": 0.67, "HSE06, relaxed": 0.61}, "least": {"r²SCAN": 2.64, "HSE06": 2.65, "DD-PBE0": 3.06, "HISS": 3.24, "HSE06, relaxed": 2.68}, "most": {"r²SCAN": 4.5, "HSE06": 4.66, "DD-PBE0": 5.13, "HISS": 5.55, "HSE06, relaxed": 4.76}}, "the formation energy at charge −1, in eV": {"sites": 12, "mean": {"r²SCAN": 4.72, "HSE06": 4.34, "DD-PBE0": 3.99, "HISS": 4.36, "HSE06, relaxed": 4.3}, "standard_deviation": {"r²SCAN": 0.64, "HSE06": 0.67, "DD-PBE0": 0.68, "HISS": 0.75, "HSE06, relaxed": 0.66}, "least": {"r²SCAN": 3.83, "HSE06": 3.44, "DD-PBE0": 3.08, "HISS": 3.37, "HSE06, relaxed": 3.4}, "most": {"r²SCAN": 6.3, "HSE06": 6.03, "DD-PBE0": 5.7, "HISS": 6.17, "HSE06, relaxed": 5.95}, "note": "At 6 of those 12 sites it rests on a form that is shallow in r²SCAN, with a filled level over the conduction edge or within 0.3 eV of it, and half or more of such forms ionised in a larger cell of an In–Ga–Zn oxide."}, "the trapped electrons' Kohn–Sham level, where it's the highest filled one, at charge −1, from the conduction edge, in eV": {"sites": 12, "mean": {"r²SCAN": -0.31, "HSE06": -0.88, "DD-PBE0": -1.72, "HISS": -1.41, "HSE06, relaxed": -0.96}, "standard_deviation": {"r²SCAN": 0.14, "HSE06": 0.16, "DD-PBE0": 0.16, "HISS": 0.19, "HSE06, relaxed": 0.14}, "least": {"r²SCAN": -0.51, "HSE06": -1.11, "DD-PBE0": -1.95, "HISS": -1.68, "HSE06, relaxed": -1.18}, "most": {"r²SCAN": -0.07, "HSE06": -0.59, "DD-PBE0": -1.41, "HISS": -1.08, "HSE06, relaxed": -0.65}, "note": "It leaves out any site whose level is buried in the valence band in one of these methods, and so may be too shallow. At 6 of those 12 sites it rests on a form that is shallow in r²SCAN, with a filled level over the conduction edge or within 0.3 eV of it, and half or more of such forms ionised in a larger cell of an In–Ga–Zn oxide."}, "the energy of filling the same site's vacancy from H₂, from charge 0 to +1, for each H and with electrons at the conduction edge, in eV": {"sites": 9, "mean": {"r²SCAN": -0.77, "HSE06": -0.54, "DD-PBE0": -0.18, "HISS": -0.37}, "standard_deviation": {"r²SCAN": 0.62, "HSE06": 0.61, "DD-PBE0": 0.61, "HISS": 0.64}, "least": {"r²SCAN": -2.11, "HSE06": -1.9, "DD-PBE0": -1.55, "HISS": -1.84}, "most": {"r²SCAN": -0.2, "HSE06": 0.11, "DD-PBE0": 0.5, "HISS": 0.42}}, "the energy of filling the same site's vacancy from H₂, from charge +2 to +1, for each H and with electrons at the conduction edge, in eV": {"sites": 8, "mean": {"r²SCAN": -0.01, "HSE06": -0.16, "DD-PBE0": -0.57, "HISS": -0.58, "HSE06, relaxed": -0.19}, "standard_deviation": {"r²SCAN": 0.44, "HSE06": 0.51, "DD-PBE0": 0.52, "HISS": 0.59, "HSE06, relaxed": 0.51}, "least": {"r²SCAN": -0.49, "HSE06": -0.68, "DD-PBE0": -1.11, "HISS": -1.18, "HSE06, relaxed": -0.72}, "most": {"r²SCAN": 0.83, "HSE06": 0.8, "DD-PBE0": 0.42, "HISS": 0.55, "HSE06, relaxed": 0.78}}, "the barrier of the lowest hop found at charge +1 (H moves among the metals), in eV": {"sites": 9, "mean": {"r²SCAN": 1.33, "HSE06": 1.35, "DD-PBE0": 1.36, "HISS": 1.43, "HSE06, relaxed": 1.35}, "standard_deviation": {"r²SCAN": 0.57, "HSE06": 0.58, "DD-PBE0": 0.58, "HISS": 0.6, "HSE06, relaxed": 0.58}, "least": {"r²SCAN": 0.34, "HSE06": 0.43, "DD-PBE0": 0.44, "HISS": 0.47, "HSE06, relaxed": 0.43}, "most": {"r²SCAN": 2.04, "HSE06": 2.1, "DD-PBE0": 2.12, "HISS": 2.24, "HSE06, relaxed": 2.12}, "note": "In r²SCAN the defect would probably ionise first at 1 of them."}, "log10 of the rate per second of the lowest hop found at charge +1 (H moves among the metals), at 100 °C": {"sites": 9, "mean": {"r²SCAN": -4.7, "HSE06": -5.0, "DD-PBE0": -5.1, "HISS": -6.0, "HSE06, relaxed": -5.0}, "standard_deviation": {"r²SCAN": 8.3, "HSE06": 8.3, "DD-PBE0": 8.3, "HISS": 8.6, "HSE06, relaxed": 8.3}}, "log10 of the rate per second of the lowest hop found at charge +1 (H moves among the metals), at 250 °C": {"sites": 9, "mean": {"r²SCAN": 0.5, "HSE06": 0.3, "DD-PBE0": 0.2, "HISS": -0.4, "HSE06, relaxed": 0.3}, "standard_deviation": {"r²SCAN": 6.0, "HSE06": 6.0, "DD-PBE0": 6.0, "HISS": 6.2, "HSE06, relaxed": 6.0}}, "log10 of the rate per second of the lowest hop found at charge +1 (H moves among the metals), at 400 °C": {"sites": 9, "mean": {"r²SCAN": 3.4, "HSE06": 3.2, "DD-PBE0": 3.1, "HISS": 2.6, "HSE06, relaxed": 3.2}, "standard_deviation": {"r²SCAN": 4.8, "HSE06": 4.8, "DD-PBE0": 4.8, "HISS": 4.9, "HSE06, relaxed": 4.8}}, "the barrier of the lowest hop found at charge +1 (from H on metal to a hydroxyl), in eV": {"sites": 11, "mean": {"r²SCAN": 1.08, "HSE06": 1.11, "DD-PBE0": 1.15, "HISS": 1.31, "HSE06, relaxed": 1.11}, "standard_deviation": {"r²SCAN": 0.49, "HSE06": 0.52, "DD-PBE0": 0.52, "HISS": 0.55, "HSE06, relaxed": 0.52}, "least": {"r²SCAN": 0.39, "HSE06": 0.33, "DD-PBE0": 0.37, "HISS": 0.52, "HSE06, relaxed": 0.32}, "most": {"r²SCAN": 2.06, "HSE06": 2.15, "DD-PBE0": 2.19, "HISS": 2.34, "HSE06, relaxed": 2.15}, "note": "In r²SCAN the defect would probably ionise first at 1 of them."}, "log10 of the rate per second of the lowest hop found at charge +1 (from H on metal to a hydroxyl), at 100 °C": {"sites": 11, "mean": {"r²SCAN": -0.1, "HSE06": -0.6, "DD-PBE0": -1.1, "HISS": -3.3, "HSE06, relaxed": -0.6}, "standard_deviation": {"r²SCAN": 6.1, "HSE06": 6.4, "DD-PBE0": 6.5, "HISS": 6.9, "HSE06, relaxed": 6.4}}, "log10 of the rate per second of the lowest hop found at charge +1 (from H on metal to a hydroxyl), at 250 °C": {"sites": 11, "mean": {"r²SCAN": 3.7, "HSE06": 3.3, "DD-PBE0": 3.0, "HISS": 1.4, "HSE06, relaxed": 3.3}, "standard_deviation": {"r²SCAN": 4.2, "HSE06": 4.5, "DD-PBE0": 4.5, "HISS": 4.8, "HSE06, relaxed": 4.5}}, "log10 of the rate per second of the lowest hop found at charge +1 (from H on metal to a hydroxyl), at 400 °C": {"sites": 11, "mean": {"r²SCAN": 5.8, "HSE06": 5.6, "DD-PBE0": 5.3, "HISS": 4.1, "HSE06, relaxed": 5.5}, "standard_deviation": {"r²SCAN": 3.2, "HSE06": 3.4, "DD-PBE0": 3.4, "HISS": 3.7, "HSE06, relaxed": 3.4}}}